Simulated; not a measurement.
{"formula": "Ca2CrTa2O8", "space_group": "P-1", "property": "relaxed structure and formation energy", "method": {"name": "r²SCAN+U (U = 1 eV on Cr)", "program": "dft", "known_error": "On oxides and halides with a U in our tests, it missed measured formation enthalpies by 0.03 eV per atom and volumes by 1% on average. Its competing phases and elements may have used any of our builds. Put on one zero, their energies agreed within 0.13 meV per atom in nine of ten, but about one magnetic run in fifty ended in another state."}, "notes": ["A learned potential took the relaxation's first steps, and DFT finished it. No distortion of lower symmetry was looked for, except any that an order of spins or orbitals brings, so the crystal may be unstable against one.", "The values with spin–orbit coupling rest on a further run, with no atom moved and the spins started along c. All the others leave it out.", "The hull is built from a list of measured and predicted phases of these elements, in the same method. Most of those were relaxed by a learned potential and then loosely by DFT, which in a few left the potential's cell as it was.", "The energies of the metals with a U, and of O₂, F₂ and Cl₂, each have a shift that is fitted to measured formation enthalpies.", "A label such as Ca1 counts that element's sites, in the structure's order.", "The formation energy is relative to fcc Ca, Cr's fitted energy, bcc Ta and O₂'s fitted energy.", "In our tests on oxides, the gap in r²SCAN with a U missed measured ones by 0.5 eV on average, and was about as often too wide as too narrow.", "r²SCAN+U can choose the wrong magnetic order, or give one to a crystal that really has none."], "caution": "Some of these results are doubtful; see the notes after them.", "structure": {"cell": {"a": 5.346, "b": 6.576, "c": 9.759, "alpha": 105.17, "beta": 90.88, "gamma": 92.28}, "sites": [["Ca", "2i", 0.2476, 0.3768, 0.4145], ["Ca", "2i", 0.2517, 0.9473, 0.5812], ["Cr", "2i", 0.2404, 0.1519, 0.008], ["Ta", "2i", 0.2482, 0.7821, 0.2293], ["Ta", "2i", 0.2619, 0.4992, 0.7671], ["O", "2i", 0.0196, 0.2339, 0.6302], ["O", "2i", 0.0661, 0.498, 0.1448], ["O", "2i", 0.0905, 0.9305, 0.1109], ["O", "2i", 0.1678, 0.6347, 0.6242], ["O", "2i", 0.339, 0.0393, 0.3694], ["O", "2i", 0.4124, 0.2688, 0.8548], ["O", "2i", 0.4631, 0.7252, 0.8666], ["O", "2i", 0.4773, 0.6435, 0.3696]], "relaxed_in": "r²SCAN+U (U = 1 eV on Cr)", "before_relaxation": {"source": "a calculated one from the Materials Project", "space_group": "P-1", "cell": {"a": 5.433, "b": 6.557, "c": 9.957, "alpha": 105.15, "beta": 91.54, "gamma": 91.94}, "sites": [["Ca", "2i", 0.2444, 0.378, 0.4225], ["Ca", "2i", 0.2536, 0.9558, 0.5834], ["Cr", "2i", 0.2428, 0.1488, 0.0045], ["Ta", "2i", 0.2485, 0.7762, 0.2307], ["Ta", "2i", 0.2599, 0.5101, 0.7698], ["O", "2i", 0.0162, 0.2389, 0.6311], ["O", "2i", 0.0668, 0.4896, 0.1462], ["O", "2i", 0.0945, 0.9246, 0.1116], ["O", "2i", 0.1637, 0.644, 0.6261], ["O", "2i", 0.3406, 0.0363, 0.3709], ["O", "2i", 0.4147, 0.2752, 0.8526], ["O", "2i", 0.4465, 0.7427, 0.8737], ["O", "2i", 0.4806, 0.6302, 0.3665]]}}, "values": {"formation_energy_eV_per_atom": -3.072, "energy_above_hull_meV_per_atom": 135, "band_gap_eV": 2.24, "gap_is_direct": true, "least_direct_gap_eV": 2.24, "density_g_per_cm3": 6.25, "volume_Å3_per_atom": 12.72, "magnetic_order": "antiferromagnetic", "kind_of_order_is_decided_in_this_method": true, "net_moment_μB_per_formula_unit": 0.0, "formation_energy_with_spin_orbit_eV_per_atom": -3.07, "band_gap_with_spin_orbit_eV": 2.23, "dimensions_of_bonding": 3, "is_polar": false, "nearest_neighbours_Å": {"Ta–O": 1.84, "Cr–O": 2.0, "Ca–O": 2.22}, "neighbours": {"Ca1": "10 O at 2.22 to 3.16 Å [1 more O at 3.64 Å]", "Ca2": "8 O at 2.23 to 3.03 Å [1 more O at 3.20 Å]", "Cr": "5 O (4 at 2.00 to 2.11 and 1 at 2.54 Å)", "Ta1 and Ta2": "6 O at 1.84 to 2.25 Å [TaO₆ octahedron, uneven bonds, angles 72 to 110°]", "O1": "2 Ta at 2.02 and 2.25 Å and 3 Ca (1 at 2.25, 1 at 2.50 and 1 at 2.80 Å)", "O2": "2 Ta at 1.96 and 2.04 Å (108° apart) and 1 Cr at 2.54 Å", "O3": "1 Ta at 1.90 Å and 2 Cr at 2.07 and 2.11 Å", "O4 and O5": "1 Ta at 1.91 to 1.92 Å and 3 Ca at 2.22 to 2.35 Å", "O6": "2 Ta at 2.01 and 2.10 Å, 1 Cr at 2.06 Å and 1 Ca at 3.03 Å", "O7": "1 Ta at 1.84 Å, 1 Cr at 2.00 Å (Ta–O–Cr 152°) and 1 Ca at 3.10 Å", "O8": "2 Ta at 2.03 and 2.21 Å and 3 Ca (1 at 2.24, 1 at 2.59 and 1 at 2.80 Å)"}, "shortest_distances_of_other_pairs_Å": {"Cr–Cr": 3.17, "Ta–Ta": 3.24, "Ca–Ca": 3.26, "Ca–Ta": 3.32, "Cr–Ta": 3.58, "Ca–Cr": 3.85}, "lowest_mixture_of_other_formulas": [{"formula": "Ca2CrTaO6", "space_group": "P2_1/c", "share_of_atoms": 0.513, "formation_energy_eV_per_atom": -3.204, "structure_is_from": "the Materials Project"}, {"formula": "CaTa2O6", "space_group": "Pnma", "share_of_atoms": 0.462, "formation_energy_eV_per_atom": -3.389, "structure_is_from": "the Materials Project"}, {"formula": "Cr", "share_of_atoms": 0.026}], "energy_above_that_mixture_meV_per_atom": 135}, "notes_on_the_results": {"notes": ["Through its 10 O, Ca1 shares faces with 5 Ca and 4 Ta, edges with 1 Ca and 1 Cr, and corners with 4 Ca and 3 Ta. Through its 8 O, Ca2 shares faces with 4 Ca and 3 Ta, edges with 2 Ca, and corners with 2 Ca, 1 Cr and 4 Ta. Through its 5 O, Cr shares edges with 1 Ca and 1 Cr, and corners with 1 Ca and 7 Ta. Through its 6 O, Ta1 shares faces with 3 Ca, edges with 2 Ta, and corners with 4 Ca and 4 Cr. Through its 6 O, Ta2 shares faces with 4 Ca, edges with 2 Ta, and corners with 3 Ca and 3 Cr.", "No other structure of this formula was found to lie lower.", "The lowest calculated mixture of competing phases rests on the fitted energy of Cr, with which that metal's compounds are usually off by 0.1 eV for each of its atoms, and seldom by over 0.3. Alloys and other metal-rich compounds of Cr are left out in r²SCAN+U, and one of them might lower the mixture.", "Occupations of the d shells' natural orbitals, out of 1 for each spin, with U = 1 eV on Cr: Cr, majority 0.99, 0.98 × 2, 0.94, 0.23 and minority 0.16, 0.06, 0.05 × 2, 0.04.", "The electrons with a U may settle in several states, and this is the lowest that a search found in this cell.", "The band gap is direct, at a point near k = (0, 0.11, 0.17). The valence bands are as high at a point near k = (−0.21, 0.1, 0.33), to within 0.01 eV. The conduction bands are as low at Γ, to within 0.01 eV. Here k is in the reciprocal axes of the conventional cell."]}, "run_times": {"relaxation_and_ground_state": ["The learned potential PET-OMat, first guess at the structure, which DFT may not use (26 atoms): 12 s on 4 vCPUs (AMD EPYC).", "r²SCAN+U single point, 28 runs (spin-polarised): from 9 s (26 atoms, 24 k-points, light settings) to 75 s (26 atoms, 144 k-points) on 16 vCPUs (AMD EPYC), summing to 8.6 min.", "r²SCAN+U search for the lowest filling of the orbitals, 2 runs (26 atoms, 8 k-points, spin-polarised, light settings): 27 to 52 s each on 4 vCPUs (AMD EPYC).", "r²SCAN+U relaxation, 2 runs (26 atoms, 36 k-points, spin-polarised, 7 steps): 30 to 63 s each on 16 vCPUs (AMD EPYC).", "r²SCAN+U single point with band energies, 3 runs (26 atoms, spin-polarised): from 24 s (24 k-points, bands at 16 k-points) to 2.3 min (144 k-points, bands at 129 k-points) on 16 vCPUs (AMD EPYC), summing to 4.5 min.", "r²SCAN+U+SOC single point with band energies (26 atoms, 24 k-points, bands at 16 k-points): 52 s on 16 vCPUs (AMD EPYC).", "Together these used 4.2 vCPU-hours."]}}